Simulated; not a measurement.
{"formula": "Sc(NH3)3Cl3", "space_group": "P-1", "property": "spin–orbit splittings at the band edges", "method": {"name": "r²SCAN with spin–orbit coupling", "program": "dft", "known_error": "In our tests on 11 semiconductors with no atom heavier than tellurium, r²SCAN's split-off energies were typically 5% under the measured ones (in Carrier and Wei, arXiv:cond-mat/0403409), while its gaps are usually too narrow, and its spin splittings have had only one test against measurement (Sakano et al., arXiv:1205.3005)."}, "notes": ["The bands, and so the gap, were made self-consistent with spin–orbit coupling, with no atom moved.", "The crystal has an inversion, which with time reversal keeps every level twofold, so no band's spins are split.", "Coordinates of k are in the reciprocal axes of the conventional cell.", "The remaining notes are on the crystal's structure and ground state.", "In a crystal of molecules, the gap in r²SCAN+rVV10 was typically 35 to 45% narrower than by G₀W₀ in our tests."], "values": {"r²SCAN_gap_without_the_coupling_eV": 4.6, "r²SCAN_gap_with_the_coupling_eV": 4.6, "valence_top_at": "zone-boundary point k = (0.5, 0, 0)", "conduction_bottom_at": "zone-boundary point k = (0.5, 0, 0.5)", "valence_spin_splitting_meV": 0, "valence_spin_splitting_coefficient_α_eV_Å": 0, "conduction_spin_splitting_meV": 0, "conduction_spin_splitting_coefficient_α_eV_Å": 0}, "structure": {"cell": {"a": 5.812, "b": 6.741, "c": 9.635, "alpha": 85.26, "beta": 85.82, "gamma": 85.25}, "sites": [["Sc", "1a", 0, 0, 0], ["Sc", "1h", 0.5, 0.5, 0.5], ["N", "2i", 0.1956, 0.9914, 0.7867], ["N", "2i", 0.2099, 0.7214, 0.0804], ["N", "2i", 0.2433, 0.312, 0.418], ["H", "2i", 0.0911, 0.0493, 0.7104], ["H", "2i", 0.0823, 0.32, 0.468], ["H", "2i", 0.1398, 0.5897, 0.0723], ["H", "2i", 0.2455, 0.8479, 0.7638], ["H", "2i", 0.2373, 0.7271, 0.1835], ["H", "2i", 0.2186, 0.343, 0.3145], ["H", "2i", 0.2987, 0.164, 0.4269], ["H", "2i", 0.3393, 0.0695, 0.7753], ["H", "2i", 0.3712, 0.7096, 0.0305], ["Cl", "2i", 0.2697, 0.8099, 0.4179], ["Cl", "2i", 0.2756, 0.4953, 0.7275], ["Cl", "2i", 0.2784, 0.2012, 0.087]], "relaxed_in": "r²SCAN+rVV10", "starting_structure": "a guess, made by putting other elements into another crystal's structure, and relaxing or resizing it with learned potentials"}, "ground_state": {"method": "r²SCAN+rVV10", "program": "dft", "energy_above_hull_meV_per_atom": 0, "magnetic_order": "none"}, "notes_on_the_results": {"notes": ["Without the coupling, neither edge is a threefold level that lies clear of the other bands, so no split-off energy is given."]}, "run_times": {"this_property": ["r²SCAN single point (32 atoms, 24 k-points): 15 s on 4 vCPUs (Intel Xeon).", "r²SCAN single point (32 atoms, 112 k-points): 21 s on 16 vCPUs (Intel Xeon).", "r²SCAN single point with band energies, 3 runs (32 atoms, 24 k-points): from 10 s (bands at 30 k-points) to 15 s (bands at 37 k-points) on 16 vCPUs (Intel Xeon), summing to 37 s.", "r²SCAN+SOC single point with band energies (32 atoms, 24 k-points, with a search for the band edges over many further k-points): 36 s on 16 vCPUs (Intel Xeon).", "Together these used 26 vCPU-minutes."]}}